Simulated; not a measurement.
{"material": "amorphous SiO₂/largely crystalline HfO₂ with an oxide layer of 50% Dy and 50% Gd", "family": "dipole layers between amorphous silica and largely crystalline hafnia", "design": {"dopant": "Dy", "codopant": "Gd", "share": 50}, "added_cations_1e14_per_cm2": {"Dy": 3.63, "Gd": 3.63}, "method": "Learned potentials made this structure. NEP89 quenched the two films, and PET-MAD relaxed them, and then, with every mass set to 25 u, melted the middle of the stack at 5000 K, held it at 3200 K for 4.5 ps, cooled it to 1400 K in 9 ps and then to 100 K, and relaxed it. r²SCAN in VASP at 420 eV (PAW, Γ point, dipole correction) then relaxed it for up to 12 steps, towards 0.12 eV/Å. Atoms tagged 0 stayed where the potentials put them, and those tagged 2 moved as one body. A threshold shift is the vacuum step of a blank, which is the same stack with a layer of HfO₂, less this stack's. The learned potential is poor for open 4f shells, so it melted Y in place of Dy, and only the DFT relaxation tells the two apart. There Dy is trivalent, with its 4f electrons held in the core, so their levels are left out of the gap. The learned potential is poor for open 4f shells, so it melted Y in place of Gd, and only the DFT relaxation tells the two apart. There Gd is trivalent, with its 4f electrons held in the core, so their levels are left out of the gap. Our DFT code has no PAW file of Eu, Gd or Yb with 4f in the core, so VASP calculated these cells. The undoped ones are our DFT code's.", "check_against_measurements": "This method missed its check: for six elements, differences between mean shifts were 0.32 V off, where 0.25 was allowed and predicting no change gives 0.44. That supports a large change's direction, and not its size. The other quantities are unchecked. Measured with Dy alone, in other stacks: about −0.25 V from a 1 nm cap, of which an unknown share reached the interface (Van Elshocht et al., Journal of Vacuum Science and Technology B 27, 209, 2009). Measured with Gd alone, in other stacks: about −0.35 V from a cap of unknown dose, though +0.11 V without the gate's silicon overlayer (Caraveo-Frescas et al., Applied Physics Letters, 2012).", "limits": "There is no silicon channel, gate metal or fixed charge, and the layer was put at the interface by hand. The potentials have no explicit long-range electrostatics. PET-MAD's energies favour large dipoles more than r²SCAN's do, so it probably exaggerates differences between layers. The slab's free faces can set its gap. The melt's height is fixed by an assumed volume for each oxide, which the added thickness mostly repeats.", "note": "This is one small glass. Its step scatters from glass to glass by 0.6 to 1.2 V, depending on the layer, so only the mean of many is a prediction. A state's shares are of its weight inside VASP's PAW spheres, and another division would give other shares.", "caution": "Some of these results are doubtful; see the notes after them.", "zero_of_the_shifts": "The blank only adds HfO₂ to HfO₂, which should shift nothing, yet its vacuum step lies 0.26 ± 0.05 V from that of the stack with no layer, for an unknown cause. So the zero of these shifts is unsure by about that much, and those from the blank were mostly more negative than the measured ones.", "threshold_shift_of_all_cells_V": {"mean": -0.397, "standard_error": 0.07, "cells": 128, "mean_from_the_stack_with_no_layer": -0.133}, "r2SCAN": {"vacuum_step_hafnia_less_silica_eV": -1.247, "slab_gap_eV": 4.128, "highest_filled_state_shares": {"O": 0.93, "Si": 0.01, "Hf": 0.0, "Dy": 0.0, "Gd": 0.06}, "lowest_empty_state_shares": {"O": 0.13, "Si": 0.0, "Hf": 0.85, "Dy": 0.01, "Gd": 0.02}, "threshold_shift_V": -0.278, "largest_force_left_eV_per_angstrom": 0.327, "dopants": {"Dy": {"effective_coordination_number": 4.94, "oxygen_bond_angstrom": 2.242, "share_of_its_oxygens_on_Si": 0.47, "share_of_its_oxygens_on_Hf": 0.47}, "Gd": {"effective_coordination_number": 5.14, "oxygen_bond_angstrom": 2.285, "share_of_its_oxygens_on_Si": 0.42, "share_of_its_oxygens_on_Hf": 0.63}}, "Si_O_Si_bridges": 41, "oxygens_on_one_Si": 14, "O_O_bonds": 0}, "structure_from_the_learned_potentials": {"cell_angstrom": [10.5, 10.5, 29.0], "elements": "O Si Si O O O Si O O O O Si O Si Si O Si Si O O O Si Si O O O O O O O O O Si O O O Si Si O O O Si O O O O Si O Si O Si O O O O Si O O Si Si O O Si Si O O Si O Si O O O Hf O O Hf O O Hf O O O Hf Hf Hf O O Hf O O Hf O O Hf O O O Hf O O O O O O Hf Hf O O O O O O O O O O O Hf Hf O O O O O O Hf Hf O O Hf O O Hf Hf Hf O O O O Hf O Hf Hf Hf O Dy O Dy Gd O O O O O Dy O O O Gd Gd Gd O Dy O", "tags": "11011110011110101111101110110111100101000000001100000110011111001001000012212211222112212211122211111112211121121222122111212212221122222111122111111111111111111111", "positions_angstrom": [[1.683, 2.482, 9.073], [3.148, 5.612, 10.979], [0.545, 3.571, 8.71], [1.839, 1.705, 11.524], [0.083, 4.289, 10.082], [7.051, 2.979, 12.23], [7.058, 9.428, 11.488], [4.433, 6.752, 5.123], [5.133, 9.379, 5.619], [8.985, 6.394, 9.448], [4.948, 5.595, 9.323], [0.151, 5.109, 11.52], [9.61, 1.39, 13.7], [8.955, 9.348, 6.76], [4.458, 6.403, 13.526], [5.259, 4.156, 5.179], [6.204, 2.292, 13.524], [9.273, 7.498, 10.558], [0.863, 4.129, 19.134], [5.935, 1.941, 9.917], [9.929, 6.561, 11.699], [8.358, 6.497, 8.013], [4.061, 8.933, 15.502], [8.587, 2.115, 10.287], [6.277, 9.031, 12.791], [4.256, 7.725, 7.561], [2.726, 6.379, 9.544], [1.708, 5.363, 11.835], [6.817, 6.023, 7.937], [6.047, 6.091, 13.709], [4.247, 7.868, 14.267], [0.94, 5.052, 16.126], [5.3, 0.557, 9.388], [9.848, 2.943, 7.736], [9.446, 10.3, 7.974], [3.203, 8.121, 16.6], [4.066, 5.213, 5.557], [2.212, 1.269, 9.993], [5.896, 3.523, 7.59], [5.955, 1.586, 5.664], [10.474, 4.151, 5.447], [6.244, 3.152, 6.044], [1.408, 8.662, 7.797], [2.59, 8.597, 5.556], [10.284, 9.016, 5.834], [8.441, 7.936, 7.334], [7.17, 2.761, 10.557], [1.12, 0.121, 9.622], [6.064, 0.06, 6.278], [7.864, 3.404, 5.857], [1.165, 8.214, 6.264], [2.559, 4.74, 5.11], [1.379, 4.453, 7.613], [8.296, 10.44, 12.043], [3.699, 0.708, 9.716], [1.242, 4.994, 6.061], [0.971, 6.608, 6.093], [3.977, 6.602, 11.981], [8.398, 0.352, 13.662], [0.315, 9.549, 8.756], [6.11, 9.941, 10.265], [7.052, 4.229, 9.881], [9.262, 3.897, 6.521], [3.867, 6.323, 8.35], [10.261, 8.59, 9.932], [5.434, 0.229, 7.777], [4.122, 8.143, 5.962], [4.727, 2.014, 13.102], [6.134, 4.733, 8.651], [9.126, 5.378, 7.163], [7.634, 10.082, 6.121], [3.843, 5.244, 7.156], [10.463, 3.629, 17.219], [5.46, 7.61, 22.074], [5.459, 10.334, 21.88], [9.539, 10.195, 16.651], [8.959, 7.61, 22.072], [7.211, 5.124, 23.835], [5.53, 8.037, 19.869], [7.149, 1.489, 20.251], [8.962, 10.333, 21.881], [0.209, 2.683, 23.885], [8.96, 3.831, 23.462], [8.589, 4.954, 19.751], [1.995, 1.184, 16.214], [3.709, 5.124, 23.835], [8.958, 2.359, 22.072], [4.748, 5.325, 18.525], [3.709, 7.932, 23.887], [7.209, 2.682, 23.89], [8.967, 1.235, 19.409], [7.089, 9.17, 19.387], [7.401, 6.554, 20.266], [8.961, 9.08, 23.464], [0.21, 7.932, 23.887], [0.21, 10.375, 23.837], [8.641, 9.687, 14.763], [1.803, 5.9, 19.592], [3.74, 3.817, 19.628], [3.774, 6.581, 20.182], [6.532, 4.193, 19.087], [4.272, 9.282, 18.943], [8.599, 6.662, 14.479], [0.208, 5.125, 23.835], [1.96, 3.83, 23.462], [2.934, 4.458, 16.062], [3.755, 1.406, 20.29], [9.813, 10.074, 18.734], [7.209, 10.373, 23.837], [1.224, 7.723, 18.802], [0.304, 1.639, 20.18], [8.961, 5.084, 21.878], [5.466, 1.848, 18.001], [1.96, 10.333, 21.88], [5.46, 5.084, 21.879], [5.46, 2.359, 22.075], [7.994, 0.933, 17.426], [5.46, 3.831, 23.462], [7.209, 6.495, 22.361], [9.148, 5.875, 18.148], [8.892, 8.338, 17.04], [10.389, 6.305, 20.32], [1.96, 2.359, 22.072], [10.496, 1.713, 16.575], [3.71, 2.683, 23.888], [3.709, 1.244, 22.363], [5.377, 2.548, 19.845], [7.21, 7.932, 23.889], [1.959, 5.084, 21.879], [1.96, 9.08, 23.463], [8.915, 3.154, 18.632], [5.703, 6.996, 18.244], [0.209, 6.494, 22.361], [5.46, 9.081, 23.464], [0.208, 1.244, 22.362], [1.959, 7.611, 22.07], [3.71, 10.374, 23.838], [3.411, 10.423, 15.407], [2.852, 5.628, 17.836], [2.133, 2.337, 19.439], [8.849, 4.237, 15.994], [7.209, 1.245, 22.363], [3.709, 6.495, 22.361], [2.379, 9.111, 18.063], [2.431, 2.76, 14.948], [10.079, 1.934, 11.719], [3.716, 4.126, 11.04], [6.967, 3.188, 16.924], [6.902, 8.053, 14.525], [5.621, 9.159, 15.988], [6.954, 0.96, 14.059], [6.528, 3.344, 14.722], [4.892, 4.369, 16.776], [9.929, 4.084, 12.547], [6.054, 10.288, 17.797], [3.545, 5.212, 14.218], [0.994, 9.78, 16.463], [7.875, 8.135, 10.956], [3.034, 3.159, 12.812], [9.801, 6.546, 16.171], [9.102, 8.047, 19.277], [2.147, 2.948, 17.393], [8.017, 4.727, 13.828], [2.314, 0.666, 18.196]]}, "structure_after_r2SCAN": {"cell_angstrom": [10.5, 10.5, 29.0], "elements": "O Si Si O O O Si O O O O Si O Si Si O Si Si O O O Si Si O O O O O O O O O Si O O O Si Si O O O Si O O O O Si O Si O Si O O O O Si O O Si Si O O Si Si O O Si O Si O O O Hf O O Hf O O Hf O O O Hf Hf Hf O O Hf O O Hf O O Hf O O O Hf O O O O O O Hf Hf O O O O O O O O O O O Hf Hf O O O O O O Hf Hf O O Hf O O Hf Hf Hf O O O O Hf O Hf Hf Hf O Dy O Dy Gd O O O O O Dy O O O Gd Gd Gd O Dy O", "tags": "11011110011110101111101110110111100101000000001100000110011111001001000012212211222112212211122211111112211121121222122111212212221122222111122111111111111111111111", "positions_angstrom": [[1.653, 2.464, 9.072], [3.088, 5.509, 10.908], [0.545, 3.571, 8.71], [1.807, 1.636, 11.508], [0.064, 4.283, 10.085], [7.04, 2.888, 12.172], [6.887, 9.284, 11.523], [4.433, 6.752, 5.123], [5.133, 9.379, 5.619], [8.997, 6.392, 9.441], [4.948, 5.595, 9.329], [0.099, 5.113, 11.526], [9.601, 1.212, 13.593], [8.955, 9.348, 6.76], [4.274, 6.277, 13.54], [5.259, 4.156, 5.179], [6.096, 2.184, 13.374], [9.228, 7.502, 10.561], [0.419, 3.917, 18.949], [6.002, 1.825, 9.896], [9.897, 6.575, 11.705], [8.358, 6.497, 8.013], [3.645, 8.755, 15.363], [8.647, 2.097, 10.249], [6.213, 8.828, 12.873], [4.256, 7.725, 7.561], [2.703, 6.357, 9.513], [1.664, 5.351, 11.807], [6.817, 6.023, 7.937], [5.846, 6.039, 13.92], [3.782, 7.74, 14.106], [0.484, 4.858, 15.898], [5.272, 0.486, 9.393], [9.848, 2.943, 7.736], [9.446, 10.3, 7.974], [2.747, 7.926, 16.445], [4.066, 5.213, 5.557], [2.194, 1.244, 9.969], [5.896, 3.523, 7.59], [5.955, 1.586, 5.664], [10.474, 4.151, 5.447], [6.244, 3.152, 6.044], [1.408, 8.662, 7.797], [2.59, 8.597, 5.556], [10.284, 9.016, 5.834], [8.441, 7.936, 7.334], [7.206, 2.693, 10.504], [1.127, 0.094, 9.594], [6.064, 0.06, 6.278], [7.864, 3.404, 5.857], [1.165, 8.214, 6.264], [2.559, 4.74, 5.11], [1.379, 4.453, 7.613], [8.061, 10.392, 11.981], [3.68, 0.71, 9.678], [1.242, 4.994, 6.061], [0.971, 6.608, 6.093], [4.032, 6.358, 11.932], [8.305, 0.271, 13.563], [0.299, 9.534, 8.756], [5.924, 9.799, 10.305], [7.04, 4.176, 9.866], [9.262, 3.897, 6.521], [3.867, 6.323, 8.35], [10.21, 8.606, 9.943], [5.434, 0.229, 7.777], [4.122, 8.143, 5.962], [4.709, 1.693, 12.81], [6.134, 4.733, 8.651], [9.126, 5.378, 7.163], [7.634, 10.082, 6.121], [3.843, 5.244, 7.156], [9.956, 3.519, 17.0], [4.966, 7.308, 21.847], [4.965, 10.031, 21.654], [9.081, 10.108, 16.59], [8.465, 7.307, 21.846], [6.717, 4.821, 23.608], [4.995, 7.795, 19.694], [6.631, 1.242, 20.047], [8.468, 10.031, 21.654], [-0.285, 2.381, 23.658], [8.465, 3.528, 23.235], [8.247, 4.818, 19.482], [1.526, 1.02, 16.027], [3.214, 4.822, 23.608], [8.464, 2.057, 21.846], [4.285, 5.084, 18.34], [3.215, 7.63, 23.66], [6.715, 2.38, 23.664], [8.479, 1.124, 19.276], [6.559, 8.926, 19.3], [6.946, 6.284, 20.035], [8.467, 8.778, 23.237], [-0.284, 7.63, 23.66], [-0.284, 10.072, 23.611], [8.504, 9.578, 14.646], [1.337, 5.659, 19.368], [3.249, 3.607, 19.438], [3.278, 6.34, 19.985], [6.02, 3.948, 18.862], [3.78, 9.065, 18.788], [8.564, 6.49, 14.65], [-0.286, 4.822, 23.608], [1.466, 3.528, 23.235], [2.491, 4.245, 15.895], [3.262, 1.193, 20.086], [9.316, 9.934, 18.641], [6.715, 10.07, 23.611], [0.722, 7.466, 18.477], [-0.154, 1.433, 19.996], [8.467, 4.781, 21.651], [4.932, 1.618, 17.843], [1.466, 10.03, 21.654], [4.966, 4.782, 21.652], [4.966, 2.057, 21.848], [7.518, 0.786, 17.331], [4.966, 3.528, 23.235], [6.715, 6.193, 22.135], [8.9, 5.637, 17.822], [8.307, 8.252, 16.906], [9.913, 6.075, 20.104], [1.466, 2.056, 21.846], [10.064, 1.508, 16.468], [3.216, 2.381, 23.661], [3.215, 0.941, 22.136], [4.883, 2.354, 19.669], [6.716, 7.629, 23.662], [1.465, 4.781, 21.652], [1.466, 8.777, 23.236], [8.477, 3.0, 18.512], [5.195, 6.78, 18.067], [-0.285, 6.192, 22.134], [4.966, 8.778, 23.237], [-0.286, 0.942, 22.135], [1.465, 7.308, 21.844], [3.215, 10.072, 23.612], [2.92, 10.219, 15.298], [2.379, 5.416, 17.64], [1.654, 2.12, 19.235], [8.358, 3.698, 15.822], [6.715, 0.942, 22.137], [3.215, 6.193, 22.134], [1.925, 8.923, 17.898], [2.101, 2.548, 14.772], [10.1, 2.0, 11.716], [3.536, 3.978, 10.843], [6.423, 2.93, 16.713], [6.834, 7.913, 14.731], [5.178, 9.012, 15.899], [6.946, 0.992, 14.089], [6.079, 3.316, 14.52], [4.404, 4.127, 16.617], [9.839, 4.093, 12.539], [5.602, 10.1, 17.719], [3.31, 5.069, 14.166], [0.473, 9.435, 16.357], [7.794, 8.072, 10.933], [3.085, 3.025, 12.742], [10.004, 6.877, 16.185], [8.575, 7.92, 19.178], [1.704, 2.75, 17.196], [7.875, 4.625, 13.909], [1.814, 0.458, 17.993]]}, "notes_on_the_results": {"known_limit": "Where our DFT code holds a lanthanide's 4f shell in the core, it uses pslibrary's PAW files with an added f projector. That projector was set by agreement with VASP, so a repeat in VASP isn't wholly independent. "}, "run_times": ["melt and quench of 2 cells with the learned potential PET-MAD, 64 runs (164 atoms): 2,118 to 5,476 s each on 4 vCPUs (AMD EPYC, Intel Xeon).", "r²SCAN relaxation in VASP, 128 runs (164 atoms): 1,031 to 5,583 s each on 16 vCPUs (AMD EPYC, Intel Xeon).", "HSE06 single point in VASP, 4 runs (164 atoms): 1,487 to 2,239 s each on 16 vCPUs (AMD EPYC)."]}